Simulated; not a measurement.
{"formula": "InSn2", "space_group": "I4/mmm", "property": "optical response and colour of a metal", "method": {"name": "r²SCAN", "program": "dft", "known_error": "In our tests on 21 metals, its reflectance near 633 nm missed the measured one by 4 percentage points in the median, but by 19 to 28 in copper, TiN and AuAl₂, and in an earlier test by 38 in VN."}, "notes": ["The spectrum is that of independent particles, without local fields or spin–orbit coupling. The free electrons' damping isn't calculated, but taken as 0.1 eV. The transitions between bands are smeared by 0.1 eV, and their lifetimes, which would smooth peaks and dips, are left out.", "A reflectance is a flat surface's at normal incidence, and the colour is that of its mirror reflection in daylight. They and ε are means over polarisations. The film is free-standing and has that mean ε, and the sunlight is AM1.5G. The sphere is far smaller than the wavelength, and a value for a range is a mean over photon energy. The dip is the lowest clear local minimum from 390 to 750 nm, and its place is only rough.", "The lowest plasmon is taken as the first energy at which ε₁ rises through zero with an ε₂ under 2, or under 5 if that zero is sharp. The strongest peak of energy loss can lie far higher. Over 8 eV ε₁ often grazes zero, so the plasmon can be many eV wide, and another zero could have counted. Its energy hasn't been tested against measurement.", "The remaining notes are on the crystal's structure and ground state.", "r²SCAN puts grey tin, the reference for Sn, about 0.1 eV per atom too far below white tin, the metal (against the real difference in Mehl et al., arXiv:2010.07168). So a metal's formation energy can be about 0.1 eV too high for each Sn atom, as our fit to measured intermetallics also finds, with a wide scatter. That changes its energy above the hull only where elemental Sn is a competing phase."], "structure": {"cell": {"a": 3.446, "c": 13.67}, "sites": [["In", "2a", 0, 0, 0], ["Sn", "4e", 0, 0, 0.3323]], "relaxed_in": "r²SCAN", "starting_structure": "a calculated one from the Alexandria database"}, "values": {"unscreened_plasma_energy_of_free_electrons_eV": 9.71, "least_unscreened_plasma_energy_over_polarisations_eV": 9.35, "polarisation_of_plasmon_and_onset": "none, as they are those of the mean ε", "lowest_plasmon_eV": 12.47, "interband_onset_eV": null, "reflectance_percent": {"450 nm": 87, "550 nm": 87, "633 nm": 86, "650 nm": 85}, "permittivity_at_633_nm": {"ε1": -43, "ε2": 28}, "dip_in_reflectance": {"wavelength_nm": 740, "reflectance_percent": 82}, "interband_ε2": {"0.5 eV": 153, "0.75 eV": 81, "1 eV": 50, "1.25 eV": 36, "1.5 eV": 33, "2 eV": 25, "3 eV": 7.3, "5 eV": 1.3}, "plasmonic_quality_−ε1/ε2_at_633_nm": 1.5, "colour_CIELAB": {"L*": 95, "a*": -1, "b*": 0, "C*": 1}, "sunlight_absorbed_by_an_opaque_piece_percent": 13, "daylight_through_a_10_nm_film_percent": 11, "width_of_hyperbolic_range_eV": 0.0, "absorption_of_a_small_sphere_in_water_um2_per_um3": {"400 to 700 nm": 4.2, "700 to 1350 nm": 1.4}, "mean_interband_ε2_from_800_to_2500_nm": 61}, "ground_state": {"method": "r²SCAN", "program": "dft", "energy_above_hull_meV_per_atom": 160, "magnetic_order": "none"}, "notes_on_the_results": {"notes": ["The free electrons' plasma energy is 9.71 eV (9.9 across c and 9.4 along c). With the transitions between bands, the lowest plasmon lies at 12.47 eV, where the mean ε₁ rises through zero and ε₂, with the free electrons' part, is 0.14.", "Up to 8 eV, the mean ε₂ of the transitions between bands has a local peak of 174 at 0.4 eV. It is already over 1 at 0.3 eV, the lowest energy that is looked at, so no onset is given. A clear window, in which it stays under 1 just above the plasmon, is looked for only where the plasmon lies under 5 eV.", "At 633 nm, depending on the polarisation, it reflects 87% across c and 83% along c, a contrast of 4 points.", "The absorption of a small sphere of it in water has no strong, clear peak between 0.5 and 5 eV, but rises to 51 μm² per μm³ by 5 eV. The sphere's plasmon needs ε₁ near −3.5 and a small ε₂."]}, "run_times": {"this_property": ["r²SCAN single point with independent-particle optics (3 atoms, 800 k-points, 400-point k-mesh for the optics, 46 bands, k·p interpolation between the k-points): 20 s on 4 vCPUs (AMD EPYC)."]}}